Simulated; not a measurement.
{"subject": "A step of wet etching: the Si–Si bond of SiH(SiH₃)₂–SiH₃, attacked in water by HCl, with 3 further water molecules", "context": "The cluster is a free molecule that stands for one site of silicon, with no lattice to hold it. The etchant is met in hydrochloric acid and the SC-2 clean. Clusters and etchants are crossed systematically, so this needn't be a workable etch, and one step's rate isn't a film's etch rate.", "cluster_smiles": "[SiH3][SiH:1]([SiH3])[SiH3:2]", "etchant_smiles": "[ClH:3]", "numbered_atoms": "1 is the centre, 2 leaves it, and 3 or an atom like it attacks. Protons on N, O, S and halogens are free to move, so the names are of the starting forms.", "total_charge": 0, "method": {"search": "A learned potential (OrbMol-v2), with a correction for the solvent that we fitted to DFT, searched at random for the complexes, intermediates and saddles, with protons passing directly or by way of the other molecules. It kept only paths on which the named etchant breaks the named bond, though a water may bind the centre too, and which leave the cluster's other bonds whole. So an attack by another of the molecules, on another bond or on a capping group may be faster. Most of that search ran on a quicker network that we taught to copy the potential, which then refined the lowest. All structures are closed shells, so no path by way of radicals, or of the solid's own electrons and holes, was searched.", "structures_and_vibrations": "B3LYP-D4 in PySCF, in a C-PCM continuum of water with SMD's radii (but at least 2 Å for metals), then converged the lowest candidates, followed each saddle downhill to both its ends by relaxations in short steps, and gave the vibrations, by differences of its forces. Its basis is def2-SVP on H to F, and def2-TZVP on heavier atoms without the main groups' f functions, with diffuse functions on N, chalcogens and halogens. Every structure, vibration and energy here is from DFT or beyond. ", "energies": "Final energies are single points by PySCF, in the def2-TZVPD basis with density fitting, in SMD's continuum of water at 25 °C, with SMD18's radii for Br and I and at least 2 Å for each metal. Elements past Kr have def2's scalar-relativistic core potentials, and there is no other relativity, no spin–orbit coupling and no counterpoise correction. The second continuum is C-PCM, with 1.2 times the van der Waals radii (1.32 Å for H, and at least 2.4 Å for metals) and no surface tensions. The values in a vacuum are on the same structures. There most ions with two or more negative charges don't bind their last electrons, which only the basis holds in. CCSD(T) is a composite estimate of its basis limit in a vacuum, with ωB97M-V's solvation energy added: Hartree–Fock in quadruple zeta, MP2's correlation extrapolated from triple and quadruple zeta (both by PySCF), and Psi4's DLPNO-CCSD(T) less its local MP2 in triple zeta, with its normal cut-offs, but for a tight one on pairs and looser ones on triples. The bases are jun-cc-pV(n+d)Z for H, B to F and Al to Cl, cc-pwCVnZ for the d block, and aug-cc-pwCVnZ less its highest diffuse shell for the heavier p block, with core potentials from Cu on. The d block's outer cores and the heavier p block's d shells are correlated, and other cores are frozen. On 14 small reactions of ours, the local approximation was 0.014 eV (0.6% of their mean size) from canonical CCSD(T) on average, and at most 0.04 eV (3%), and bound every complex a little too weakly.", "charges_and_bond_orders": "Charges, Wiberg's bond orders (both in intrinsic atomic orbitals) and frontier levels are ωB97M-V's in SMD. Atoms are numbered by their lines in that point's own structure, and angles are in degrees.", "free_energies": "A free energy adds to each method's energy the zero-point and thermal terms of a rigid rotor and harmonic oscillator, with Grimme's free-rotor entropy for soft modes, at 1 mol/L. Each state is the lowest arrangement that was found for it, with no symmetry number or entropy of conformers, so values are for one bond. Changes of conformer and of hydrogen bonds, the moves of protons away from an intermediate's centre or within the reactants' and products' complexes, and a metal's uptake of water are all taken to be fast.", "barriers_and_rates": "The barrier is the largest rise in free energy along the path, from the separate reactants, their complex, or any intermediate that is reached before that rise's top. B3LYP-D4, with estimated thermal terms, judges which minima off the path are so reached. But where such a minimum seemed deep enough to raise the barrier, and its way in lay within about 30 kJ/mol of that top, ωB97M-V at 25 °C settles it for all methods. Every method's barrier is along the path that is lowest by ωB97M-V, which needn't be its own lowest. Rates are Eyring's, with no tunnelling or recrossing. The continuum is that of pure water at 25 °C at every temperature, which is a rough stand-in for a hot or concentrated bath, and its own entropy is counted in the energy. Bringing molecules together costs a gas's entropy here, so a barrier from the separate reactants probably grows too fast with temperature, by roughly 15 kJ/mol in 100 K, and these rates give no reliable activation energy."}, "known_errors": "These calculations missed their check against measurements, in every method. On 31 measured rates of molecules in water, ωB97M-V's barriers are 13 kJ/mol (17%) off on average, which is over a hundredfold in rate. It orders 49 of 53 clearly different pairs of molecules' rates rightly, but its differences are about as far off as the measured ones are large. Against 19 etch rates of Si, Ge and their compounds, each taken as one site's barrier, it's 27 kJ/mol (30%) off, and orders only 16 of 21 clear pairs rightly, so it doesn't predict selectivities. Its 22 activation energies are 30 kJ/mol (51%) too low on average. No molecule tested an oxidation, fluoride's attack on Si, or any bond of Si or Ge but Si–O, and nothing tested HfO₂, ZrO₂, a low-k film or any III–V compound but AlN. For Si–Si and Si–H bonds, ωB97M-V's barriers are 4 kJ/mol (5%) off on average against five etch rates of silicon, in baths with no oxidant. In our own tests, three new searches in place of the one, with an earlier and less thorough way of following them up, moved 102 barriers by 4 kJ/mol (6%) on average, 13 of them by over 10, and by at most 26. Converging and vibrating the structures again in a triple-zeta basis on every atom moved 21 smaller cases' barriers by 1.2 kJ/mol (1.4%) on average, and by at most 4. The forces leave out the grid's response. Adding it, on a finer grid, moved 34 structures' free energies by 0.3 kJ/mol on average (0.4% of a typical barrier), and by at most 3.", "separate_reactants": {"about": "The zero of every level is the cluster alone at 1 mol/L, and the etchant together with its waters at 1 mol/L, each in the continuum. That leaves out the coming together of Cl⁻ and H₃O⁺ from a dilute bath, whose free energy is +22 kJ/mol by ωB97M-V at 1 mol/L, from three waters round each.", "cluster": {"centre": "Si2", "centre's_charge": -0.0, "centre's_neighbours": [{"atoms": "Si2–Si4", "group": "SiH₃, which leaves", "length_ang": 2.346, "bond_order": 1.0, "charge": 0.41}, {"atoms": "Si2–Si1", "group": "SiH₃", "length_ang": 2.346, "bond_order": 1.0, "charge": 0.41, "angle_from_the_leaving_atom": 110}, {"atoms": "Si2–Si3", "group": "SiH₃", "length_ang": 2.346, "bond_order": 1.0, "charge": 0.41, "angle_from_the_leaving_atom": 110}, {"atoms": "Si2–H8", "group": "H", "length_ang": 1.491, "bond_order": 0.96, "charge": -0.09, "angle_from_the_leaving_atom": 109}], "highest_filled_eV": -9.767, "lowest_empty_eV": 1.078}, "etchant_with_its_waters": {"molecules": "Cl⁻ + H₃O⁺ + 2 H₂O", "highest_filled_eV": -9.665}}, "mechanism": "direct: no adduct of the new group was found to lie on the path", "lowest_path_found": [{"point": "the reactants' complex", "molecules": "Si₄H₁₀ + Cl⁻ + H₃O⁺ + 2 H₂O", "free_energy_at_25_C_kJ_per_mol": {"ωB97M-V": 26.6, "PBE0-D3(BJ)": 30.6, "r²SCAN-D4": 32.1, "LC-ωPBE-D3(BJ)": 27.7, "CCSD(T)": 31.2, "ωB97M-V in C-PCM": 35.4}, "energy_without_thermal_terms_by_ωB97M-V_kJ_per_mol": -29.3, "centre": "Si2", "centre's_charge": 0.0, "centre's_neighbours": [{"atoms": "Si2–Si4", "group": "SiH₃, which leaves", "length_ang": 2.35, "bond_order": 1.0, "charge": 0.42}, {"atoms": "Si2–Si1", "group": "SiH₃", "length_ang": 2.349, "bond_order": 1.0, "charge": 0.42, "angle_from_the_leaving_atom": 112}, {"atoms": "Si2–Si3", "group": "SiH₃", "length_ang": 2.349, "bond_order": 1.0, "charge": 0.41, "angle_from_the_leaving_atom": 111}, {"atoms": "Si2–H12", "group": "H", "length_ang": 1.497, "bond_order": 0.94, "charge": -0.12, "angle_from_the_leaving_atom": 107}]}, {"point": "saddle 1", "what": "Between the two ends of its descents, Si2–Cl5 forms, Si2–Si4 breaks and H23 moves from O7 to Si4.", "unstable_mode_per_cm": "266i", "that_mode_mostly_changes": ["Si4–H23", "O7–H23"], "free_energy_at_25_C_kJ_per_mol": {"ωB97M-V": 138.6, "PBE0-D3(BJ)": 141.8, "r²SCAN-D4": 144.5, "LC-ωPBE-D3(BJ)": 146.7, "CCSD(T)": 148.7, "ωB97M-V in C-PCM": 147.6}, "energy_without_thermal_terms_by_ωB97M-V_kJ_per_mol": 103.2, "centre": "Si2", "centre's_charge": 0.36, "centre's_neighbours": [{"atoms": "Si2–Si4", "group": "SiH₃, which leaves", "length_ang": 3.167, "bond_order": 0.18, "charge": -0.09}, {"atoms": "Si2–Si1", "group": "SiH₃", "length_ang": 2.345, "bond_order": 0.98, "charge": 0.41, "angle_from_the_leaving_atom": 91}, {"atoms": "Si2–Si3", "group": "SiH₃", "length_ang": 2.344, "bond_order": 0.98, "charge": 0.41, "angle_from_the_leaving_atom": 90}, {"atoms": "Si2–Cl5", "group": "Cl", "length_ang": 2.202, "bond_order": 0.69, "charge": -0.45, "hydrogen_bonds_accepted": 0, "angle_from_the_leaving_atom": 163}, {"atoms": "Si2–H12", "group": "H", "length_ang": 1.48, "bond_order": 0.92, "charge": -0.11, "angle_from_the_leaving_atom": 63}], "other_changing_bonds": [{"atoms": "Si4–H23", "length_ang": 2.024, "bond_order": 0.34}, {"atoms": "O7–H23", "length_ang": 1.107, "bond_order": 0.53}]}, {"point": "the products' complex", "molecules": "Si₃H₉OCl + SiH₄ + 2 H₂O", "free_energy_at_25_C_kJ_per_mol": {"ωB97M-V": -22.8, "PBE0-D3(BJ)": 7.7, "r²SCAN-D4": 3.2, "LC-ωPBE-D3(BJ)": -9.6, "CCSD(T)": -15.0, "ωB97M-V in C-PCM": -26.9}, "energy_without_thermal_terms_by_ωB97M-V_kJ_per_mol": -61.4, "centre": "Si2", "centre's_charge": 0.51, "centre's_neighbours": [{"atoms": "Si2–Si4", "group": "SiH₄, which leaves", "length_ang": 4.278, "bond_order": 0, "charge": 0.58}, {"atoms": "Si2–Si1", "group": "SiH₃", "length_ang": 2.338, "bond_order": 0.98, "charge": 0.39}, {"atoms": "Si2–Si3", "group": "SiH₃", "length_ang": 2.339, "bond_order": 0.98, "charge": 0.39}, {"atoms": "Si2–Cl5", "group": "Cl", "length_ang": 2.471, "bond_order": 0.41, "charge": -0.64, "hydrogen_bonds_accepted": 0}, {"atoms": "Si2–O8", "group": "OH₂", "length_ang": 1.916, "bond_order": 0.4, "charge": -0.71, "hydrogen_bonds_accepted": 0}, {"atoms": "Si2–H12", "group": "H", "length_ang": 1.475, "bond_order": 0.93, "charge": -0.12}], "imaginary_modes_counted_as_real_per_cm": ["32i"]}], "barrier": {"at_25_C_kJ_per_mol": {"ωB97M-V": 138.6, "PBE0-D3(BJ)": 141.8, "r²SCAN-D4": 144.5, "LC-ωPBE-D3(BJ)": 146.7, "CCSD(T)": 148.7, "ωB97M-V in C-PCM": 147.6}, "range_over_the_methods_kJ_per_mol": 10.1, "that_range_as_percent_of_ωB97M-V's_barrier": 7, "by_ωB97M-V_it_runs": "from the separate reactants to saddle 1", "its_parts_by_ωB97M-V_kJ_per_mol": {"energy_in_a_vacuum": 92.3, "the_continuum": 11.0, "zero_point_energy": -8.8, "thermal_enthalpy": 6.8, "minus_T_times_entropy": 37.4}, "the_same_rise_by_the_structures'_B3LYP-D4_kJ_per_mol": 152.3}, "rates": [{"celsius": 25, "barrier_by_ωB97M-V_kJ_per_mol": 138.6, "log10_of_the_rate_per_second_with_1_mol_per_L_of_etchant_with_its_parts_together": {"ωB97M-V": -11.5, "PBE0-D3(BJ)": -12.0, "r²SCAN-D4": -12.5, "LC-ωPBE-D3(BJ)": -12.9, "CCSD(T)": -13.3, "ωB97M-V in C-PCM": -13.1}}, {"celsius": 80, "barrier_by_ωB97M-V_kJ_per_mol": 146.5, "log10_of_the_rate_per_second_with_1_mol_per_L_of_etchant_with_its_parts_together": {"ωB97M-V": -8.8, "PBE0-D3(BJ)": -9.3, "r²SCAN-D4": -9.7, "LC-ωPBE-D3(BJ)": -10.0, "CCSD(T)": -10.3, "ωB97M-V in C-PCM": -10.1}}], "net_reaction": {"about": "That bond's reaction with the neutral reagent, between separate molecules in the continuum with no explicit water, each at 1 mol/L but for water, which is pure. Against eight measured equilibria, ωB97M-V's net reactions are 28 kJ/mol (109%) too favourable for the four in which HF replaces a borate's OH, and 6 (47%) off on average for the rest.", "smiles": "Cl + [SiH3][SiH]([SiH3])[SiH3] >> [SiH3][SiH]([SiH3])Cl + [SiH4]", "free_energy_at_25_C_kJ_per_mol": {"ωB97M-V": -77.0, "PBE0-D3(BJ)": -60.8, "r²SCAN-D4": -67.9, "LC-ωPBE-D3(BJ)": -63.6, "CCSD(T)": -71.3, "ωB97M-V in C-PCM": -74.8}, "energy_without_thermal_terms_by_ωB97M-V_kJ_per_mol": -73.9}, "other_saddles_or_held_points": {"about": "These are the structures' own B3LYP-D4 energies, with no thermal terms, above the reactants' complex. None is on the paths above.", "list": [{"between": ["the reactants' complex", "an intermediate with the bond broken and a new group on the centre"], "is_a_saddle": false, "energy_kJ_per_mol": 142.6, "changing_bonds_ang": ["Si–Si 3.82"]}]}, "starts_in_the_search": 9749, "series": ["Si–SiH₃, with H or SiH₃ on the centre, in which what changes is the number of SiH₃ groups on the centre", "SiH–SiH₃, with SiH₃ or GeH₃ on the centre, in which what changes is the number of GeH₃ groups on the centre", "MH with three M′H₃ groups, one of which leaves, in which what changes is the elements M and M′", "SiH–SiH₃, with SiH₃ or OSiH₃ on the centre, in which what changes is the number of OSiH₃ groups on the centre", "SiH(SiH₃)₂–SiH₃ with each etchant"], "structures_ang": {"the separate cluster": ["Si -0.854 -2.035 -0.219", "Si -0.554 0.232 0.304", "Si -0.176 1.452 -1.663", "Si 1.281 0.477 1.745", "H 0.366 -2.557 -0.890", "H -1.093 -2.835 1.012", "H -2.010 -2.222 -1.136", "H -1.780 0.748 0.977", "H 1.048 0.942 -2.337", "H 0.017 2.896 -1.365", "H -1.322 1.314 -2.602", "H 1.491 1.907 2.096", "H 1.077 -0.292 3.001", "H 2.510 -0.028 1.078"], "the reactants' complex": ["Si 2.431 1.571 -1.911", "Si 0.084 1.477 -1.882", "Si -0.766 1.784 0.286", "Si -0.738 -0.498 -2.854", "Cl 1.307 -1.182 -0.028", "O -1.396 -2.366 0.827", "O 1.033 -0.491 2.966", "O -1.291 -1.425 3.142", "H 2.998 1.728 -0.548", "H 2.870 2.755 -2.708", "H 3.030 0.371 -2.549", "H -0.415 2.616 -2.715", "H -1.610 3.013 0.329", "H -1.621 0.648 0.713", "H 0.320 1.963 1.285", "H 0.355 -1.391 -3.317", "H -1.610 -1.251 -1.917", "H -1.567 -0.161 -4.048", "H -0.543 -2.017 0.452", "H -2.093 -1.963 0.284", "H -1.410 -1.847 2.179", "H 1.218 -0.655 2.002", "H 1.050 0.474 3.069", "H -0.322 -1.008 3.144", "H -1.313 -2.146 3.797"], "saddle 1": ["Si -1.092 2.105 -1.240", "Si -0.612 1.973 1.051", "Si -1.280 0.136 2.345", "Si 2.152 0.551 0.441", "Cl -2.148 3.388 1.751", "O -0.051 -3.390 0.576", "O -0.274 -1.093 -0.629", "O 0.155 -1.334 -3.183", "H -2.401 1.440 -1.475", "H -1.231 3.544 -1.592", "H -0.077 1.497 -2.133", "H 0.610 2.676 1.500", "H -2.588 -0.342 1.822", "H -1.483 0.614 3.739", "H -0.329 -1.001 2.370", "H 2.554 0.702 1.888", "H 3.182 -0.454 -0.033", "H 2.701 1.820 -0.165", "H -0.039 -3.214 1.531", "H 0.795 -3.830 0.393", "H 0.188 -0.440 -3.562", "H -0.171 -1.999 -0.179", "H 0.501 -0.422 -0.211", "H 1.023 -1.722 -3.383", "H -0.087 -1.206 -1.622"], "the products' complex": ["Si 1.119 -0.667 2.291", "Si 1.217 0.801 0.473", "Si 0.346 2.960 0.691", "Si 0.295 -3.038 -1.176", "Cl 3.248 1.705 1.550", "O -0.575 0.793 -2.922", "O -2.522 0.058 0.927", "O -0.285 0.030 -0.433", "H -0.057 -1.579 2.229", "H 1.022 0.114 3.551", "H 2.344 -1.505 2.348", "H 2.058 0.485 -0.697", "H 1.190 3.948 -0.033", "H 0.299 3.346 2.125", "H -1.040 3.064 0.148", "H -0.982 -2.970 -0.430", "H 0.204 -2.244 -2.425", "H 1.409 -2.538 -0.335", "H 0.568 -4.455 -1.531", "H -1.259 1.470 -3.046", "H -0.843 0.058 -3.496", "H -2.939 -0.816 0.990", "H -3.205 0.633 0.544", "H -0.438 0.318 -1.386", "H -1.172 0.029 0.044"]}, "run_times": ["search by a learned potential (OrbMol-v2) plus a model of solvation (25 atoms): 492 s on 32 vCPUs (Intel Xeon).", "convergence of saddles, with the descents to their ends, by B3LYP-D4 in C-PCM water, in PySCF, 3 runs (25 atoms): 850 to 2,690 s each on 8 vCPUs (AMD EPYC, Intel Xeon).", "relaxation of the lowest candidates by B3LYP-D4 in C-PCM water, in PySCF, 2 runs (25 atoms): 353 to 421 s each on 8 vCPUs (AMD EPYC).", "vibrations by B3LYP-D4 in C-PCM water, in PySCF, 4 runs (14 to 25 atoms): 98 to 747 s each on 16 vCPUs (AMD EPYC).", "def2-TZVPD single points in PySCF, in four functionals in SMD water, and in ωB97M-V also in C-PCM and a vacuum, 10 runs (2 to 25 atoms): 9 to 584 s each on 4 vCPUs (AMD EPYC).", "search by a learned potential (OrbMol-v2) plus a model of solvation, 3 runs (11 to 14 atoms): 27 to 124 s each on 16 vCPUs (AMD EPYC, Intel Xeon).", "relaxation of the lowest candidates by B3LYP-D4 in C-PCM water, in PySCF, 5 runs (2 to 14 atoms): 15 to 324 s each on 4 vCPUs (AMD EPYC, Intel Xeon).", "vibrations by B3LYP-D4 in C-PCM water, in PySCF, 4 runs (2 to 11 atoms): 7 to 206 s each on 4 vCPUs (AMD EPYC).", "search by a learned potential (OrbMol-v2) plus a model of solvation, 2 runs (2 to 5 atoms): 9 to 16 s each on 4 vCPUs (AMD EPYC)."]}